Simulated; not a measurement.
{"formula": "C24H24N4O4Si", "space_group": "P-1", "property": "band gap", "method": {"name": "HSE06, without phonons or spin–orbit coupling, but for the values that name the coupling", "program": "dft", "known_error": "In our tests on crystals of molecules or rare-gas atoms, HSE06's gap was 2 to 4.6 eV narrower than our G₀W₀'s and 3.8 narrower than one measured band gap, though 0.3 above one edge of absorption."}, "notes": ["HSE06's band edges were sought on its k-mesh, at points where the ground state's bands lie at or near their edges, and where its own levels pointed to a narrower gap. So a place that symmetry doesn't fix is usually taken from those bands, and is only rough.", "Coordinates of k are in the reciprocal axes of the conventional cell."], "structure": {"cell": {"a": 7.572, "b": 8.728, "c": 8.982, "alpha": 80.79, "beta": 90.78, "gamma": 66.68}, "sites": [["N", "2i", 0.0254, 0.1887, 0.0406], ["N", "2i", 0.2313, 0.9439, 0.8942], ["H", "2i", 0.165, 0.0624, 0.3744], ["H", "2i", 0.1691, 0.3466, 0.3697], ["H", "2i", 0.1906, 0.8766, 0.62], ["H", "2i", 0.2157, 0.4352, 0.6121], ["H", "2i", 0.199, 0.6364, 0.3887], ["H", "2i", 0.2497, 0.2451, 0.8547], ["H", "2i", 0.3216, 0.3534, 0.0946], ["H", "2i", 0.3683, 0.7211, 0.4257], ["H", "2i", 0.3942, 0.1357, 0.1751], ["H", "2i", 0.4482, 0.526, 0.3592], ["H", "2i", 0.4788, 0.2608, 0.2633], ["H", "2i", 0.4589, 0.4154, 0.8908], ["Si", "1a", 0, 0, 0], ["C", "2i", 0.0422, 0.6837, 0.9101], ["C", "2i", 0.1852, 0.1028, 0.4792], ["C", "2i", 0.1896, 0.2614, 0.4766], ["C", "2i", 0.2018, -0.0028, 0.6166], ["C", "2i", 0.2148, 0.3114, 0.6118], ["C", "2i", 0.2259, 0.0484, 0.752], ["C", "2i", 0.2342, 0.2049, 0.7496], ["C", "2i", 0.289, 0.7474, 0.1935], ["C", "2i", 0.3295, 0.6498, 0.3508], ["C", "2i", 0.3895, 0.8056, 0.9406], ["C", "2i", 0.4101, 0.6985, 0.0819], ["C", "2i", 0.4411, 0.24, 0.1529], ["O", "2i", 0.102, 0.5563, 0.8601], ["O", "2i", 0.1343, 0.8876, 0.1727]], "relaxed_in": "r²SCAN+rVV10", "starting_structure": "a measured one from the Crystallography Open Database"}, "values": {"band_gap_eV": 4.06, "gap_type": "indirect, but nearly direct", "valence_top_at": "near k = (0.38, 0.22, −0.17)", "conduction_bottom_at": "near k = (−0.31, 0.29, 0.03)", "least_direct_gap_eV": 4.07, "least_direct_gap_at": "near k = (0.46, 0.32, 0.05)", "band_gap_with_spin_orbit_eV": 4.06}, "ground_state": {"method": "r²SCAN+rVV10", "program": "dft", "energy_above_hull_meV_per_atom": 201, "band_gap_eV": 3.25, "magnetic_order": "none"}, "notes_on_the_results": {"notes": ["Spin–orbit coupling doesn't change the gap in r²SCAN on this structure, and so is taken not to change HSE06's.", "The remaining notes are on the crystal's structure and ground state.", "Its volume ends 5% smaller than in the measured structure from which it began. The calculation leaves out thermal and zero-point expansion."]}, "run_times": {"this_property": ["HSE06 single point with band energies (57 atoms, 12 k-points, bands at 9 k-points): 34 s on 16 vCPUs (AMD EPYC).", "r²SCAN single point, 2 runs (57 atoms): 9 s (3×3×3 k-mesh) and 13 s (80 k-points) on 16 vCPUs (AMD EPYC).", "r²SCAN single point with band energies, 3 runs (57 atoms, 3×3×3 k-mesh): from 10 s (bands at 15 k-points) to 33 s (bands at 108 k-points) on 16 vCPUs (AMD EPYC), summing to 57 s.", "r²SCAN+SOC single point with band energies (57 atoms, 3×3×3 k-mesh, with a search for the band edges over many further k-points): 34 s on 16 vCPUs (Intel Xeon).", "Together these used 39 vCPU-minutes.", "Of these, the runs added for a study of the band edges with spin–orbit coupling (methods run: r²SCAN, r²SCAN+SOC) used 30 vCPU-minutes.", "A calculation may also rest on runs that weren't added for it."]}}